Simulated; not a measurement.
{"formula": "Sr2Mg3In2", "space_group": "C2/m", "property": "plasma frequency and Fermi velocity", "method": {"name": "r²SCAN", "program": "The DFT code and BoltzTraP2 26.3.1", "known_error": "In our tests on 28 metals, its plasma frequencies missed the measured ones by 13% in the median and were mostly too high, most of all in the magnets Fe and FeSn, at 1.7 and 2.6 times the measured."}, "notes": ["BoltzTraP2 interpolated the bands from 2046 irreducible k-points. The sums over the Fermi surface are at 300 K, without spin–orbit coupling. The plasma frequency is Drude's, unscreened. All electrons are taken to have one mean free path λ, which isn't calculated. Correlations that make electrons heavier are left out.", "These are the figures of the magnetic order that is given, and can change much with that order."], "caution": "The crystal's structure or ground state is in some doubt; see the notes after the results.", "structure": {"cell": {"a": 11.967, "b": 4.898, "c": 7.749, "beta": 113.6}, "sites": [["Sr", "4i", 0.3514, 0, 0.2268], ["Mg", "2a", 0, 0, 0], ["Mg", "4i", 0.1159, 0, 0.4309], ["In", "4i", 0.3578, 0, 0.7734]], "relaxed_in": "r²SCAN", "starting_structure": "a calculated one from the Alexandria database"}, "values": {"plasma_frequency_eV": 3.99, "rms_fermi_velocity_1e5_m_per_s": 6.03, "resistivity_times_mean_free_path_1e-16_ohm_m2": 20.1, "lowest_plasma_frequency_eV": 3.07, "highest_plasma_frequency_eV": 4.67, "resistivity_times_mean_free_path_along_best_axis_1e-16_ohm_m2": 15.4, "resistivity_times_mean_free_path_along_worst_axis_1e-16_ohm_m2": 30.8, "spin_polarisation_of_current_percent": 10}, "ground_state": {"method": "r²SCAN", "program": "dft", "energy_above_hull_meV_per_atom": 49, "magnetic_order": "ferromagnetic", "kind_of_order_is_decided_in_this_method": false}, "notes_on_the_results": {"notes": ["The plasma frequency is 4.67 eV at 13° from [101], 4.06 along b and 3.07 at 13° from [10−1], with a root mean square of 3.99.", "The resistivity times λ is 15.4 × 10⁻¹⁶ Ω m² at 11° from [101], 19.1 along b and 30.8 at 15° from [10−1], with a harmonic mean of 20.1.", "The mean plasma frequency is 2.96 eV for the majority spin and 2.67 eV for the minority spin, which add in squares. In these sums the two spins have 0.26 and 0.24 states per eV and atom, with root-mean-square velocities of 6.24 and 5.80 × 10⁵ m/s. With one relaxation time, the current's spin polarisation is 10%, in favour of the majority spin.", "The remaining notes are on the crystal's structure and ground state.", "The magnetic order is undecided, since no order with opposed spins was tried. DFT often gives a metal weak moments that the real one lacks, so this one's may not be real."]}, "run_times": {"this_property": ["r²SCAN single point with band energies, 8 runs (7 atoms, 480 k-points, spin-polarised): from 22 s (bands at 109 k-points) to 51 s (bands at 1,023 k-points) on 16 vCPUs (AMD EPYC), summing to 4.9 min.", "BoltzTraP2, band interpolation and Boltzmann transport, 4 runs (7 atoms): from 7 s (11 bands, 109 irreducible k-points) to 33 s (11 bands, 2,046 irreducible k-points) on 4 vCPUs (AMD EPYC), summing to 72 s.", "Together these used 83 vCPU-minutes."]}}